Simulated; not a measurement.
{"series": "TaH3*, on the clean faces of conductors", "what_changes": "the face", "about": "These values are gathered from the members' own records, and the series may have further members that aren't given here. A pair of members is compared in the methods that have both. The methods disagree on it if two put it in opposite orders, each by more than any stated margin, and it's otherwise too close to tell if one is within that margin. Signs are counted likewise. A percentage is null where the mean size is within the margin. Agreement between methods doesn't show that they're right.", "quantities": [{"quantity": "the energy of Ta(solid) + 1.5 H2(g) → TaH3*, in eV", "methods_and_checks": ["Plane-wave PAW DFT. rev-vdW-DF2 made the structures and vibrations, from starts that learned potentials proposed, and r²SCAN+rVV10, optB88-vdW and RPBE are single points on those structures. optB88-vdW is close kin to rev-vdW-DF2, so their agreement shows little, and RPBE has no dispersion, so it binds large fragments too weakly. A star marks what is adsorbed. Each fragment is alone in its cell on a clean face, where a film that grows is crowded and rough. Energies are electronic, with no zero-point energy unless they say so. Against 9 binding energies of H, O and small molecules on Ru, Rh and Ir, derived from measurements, the mean absolute error was 0.33 eV (29% of the mean size) in rev-vdW-DF2, 0.49 (43%) in r²SCAN+rVV10, 0.33 (29%) in optB88-vdW and 0.29 (25%) in RPBE. In rev-vdW-DF2, all of them were too strong. RPBE's error is mostly that of NH₃ and two alkanes, which it binds too weakly or not at all. In rev-vdW-DF2, 7 differences between them of over 0.2 eV (0.61 on average) were 25% off, and 100% had the right sign. So rev-vdW-DF2 missed our pass mark (0.2 eV and 25%, with differences under 50% off and 85% right in sign). Trends between faces are barely tested. No measured case had a halogen, a precursor or a large ligand, or was on Mo or a compound. In all 26 whole reactions that were checked against tabulated enthalpies (of metal halides, carbonyls and RuO₄), all four methods put the way from the gaseous precursor to the film too far uphill, by a mean 1.6 to 1.9 eV a molecule (47% to 57% of the mean size). Their spread doesn't show this error, and how it's shared among the steps is unknown."], "members": [{"member": "TaSi₂(10-12)", "note": "It moves an atom of the slab by 1.37 Å, so it doesn't simply lie on the face as that was cut.", "rev-vdW-DF2": -0.53, "r²SCAN+rVV10": -0.72, "optB88-vdW": -0.52, "RPBE": -0.18}, {"member": "ε-TaN(10-11)", "rev-vdW-DF2": -1.17, "r²SCAN+rVV10": -1.41, "optB88-vdW": -1.23, "RPBE": -0.83}], "agreement": {"margin": 0.05, "all methods but RPBE": {"on_each_member's_sign": {"agree": 2, "disagree": 0}, "on_each_pair's_order": {"agree": 1, "disagree": 0}}, "all methods": {"on_each_member's_sign": {"agree": 2, "disagree": 0}, "on_each_pair's_order": {"agree": 1, "disagree": 0}}, "r²SCAN+rVV10 against rev-vdW-DF2": {"on_each_member's_sign": {"agree": 2, "disagree": 0}, "on_each_pair's_order": {"agree": 1, "disagree": 0}, "mean_difference": -0.215, "mean_absolute_difference_as_percent_of_the_mean_size": 25.3, "mean_absolute_difference_in_changes_between_members_as_percent_of_their_mean_size": 7.8}, "optB88-vdW against rev-vdW-DF2": {"on_each_member's_sign": {"agree": 2, "disagree": 0}, "on_each_pair's_order": {"agree": 1, "disagree": 0}, "mean_difference": -0.025, "mean_absolute_difference_as_percent_of_the_mean_size": 4.1, "mean_absolute_difference_in_changes_between_members_as_percent_of_their_mean_size": 10.9}, "RPBE against rev-vdW-DF2": {"on_each_member's_sign": {"agree": 2, "disagree": 0}, "on_each_pair's_order": {"agree": 1, "disagree": 0}, "mean_difference": 0.345, "mean_absolute_difference_as_percent_of_the_mean_size": 40.6, "mean_absolute_difference_in_changes_between_members_as_percent_of_their_mean_size": 1.6}}}]}